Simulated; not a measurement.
{"formula": "AgIrS2", "space_group": "P2_1/m", "property": "Seebeck coefficient against doping and temperature", "of": {"carriers": "holes"}, "method": {"name": "Boltzmann equation at a constant relaxation time, on r²SCAN's bands with spin–orbit coupling", "program": "The DFT code and BoltzTraP2 26.3.1", "known_error": "In our only tests with gaps over 1 eV in r²SCAN, on three oxides and TiCoSb, whose gaps reach 2.2 eV, it fell short of all 14 measured coefficients, typically by a third."}, "notes": ["BoltzTraP2 interpolated the bands from 601 k-points that symmetry leaves distinct, and misses further points near the edges by about 1 meV.", "Each mass is that of one parabolic band with as many holes and the same conductivity or Seebeck coefficient. Those are of the holes alone, and count the undoped crystal's own among them.", "The values without an axis are for grains of all orientations side by side. In so low a symmetry the axes are the conductivity's principal ones, which are found anew at each doping and temperature.", "While one sign of carrier conducts, the coefficient depends on how the relaxation time changes with energy, and not on its length. The second set of values has scattering in proportion to the density of states, which in doped crystals missed measurements by more, nearly always falling short, and sometimes had the wrong sign.", "Doping only moves the Fermi level in the static crystal's bands, which is crude at 10²¹ per cm³. Phonon drag and polarons are left out, and whether the crystal can be so doped or so heated isn't calculated.", "The remaining notes are on the crystal's structure and ground state.", "r²SCAN puts Cu's and Ag's filled d levels too high, so such a compound's gap is typically 0.6 to 1.1 eV too narrow, and can close."], "caution": "Some of these results are doubtful; see the notes after them.", "structure": {"cell": {"a": 6.188, "b": 3.571, "c": 7.393, "beta": 106.18}, "sites": [["Ag", "2e", 0.2234, 0.25, 0.0012], ["Ir", "2e", 0.7499, 0.25, 0.4969], ["S", "2e", 0.1352, 0.25, 0.6661], ["S", "2e", 0.3588, 0.25, 0.3362]], "relaxed_in": "r²SCAN", "starting_structure": "a calculated one from the Alexandria database"}, "values": {"net_doping_per_cm3": [1e+18, 1e+19, 1e+20, 1e+21], "seebeck_coefficient_microvolt_per_K": {"300 K": [638, 440, 244, 68], "600 K": [710, 512, 314, 130], "900 K": [342, 557, 367, 180]}, "seebeck_coefficient_with_scattering_by_density_of_states_microvolt_per_K": {"300 K": [607, 410, 220, 47], "600 K": [674, 476, 279, 82], "900 K": [-61, 494, 316, 120]}, "seebeck_coefficient_by_axis_microvolt_per_K": {"best conducting": {"300 K": [636, 438, 242, 65], "600 K": [702, 504, 306, 116], "900 K": [381, 539, 347, 154]}, "second": {"300 K": [639, 441, 245, 69], "600 K": [716, 518, 320, 141], "900 K": [293, 570, 382, 198]}, "third": {"300 K": [642, 444, 247, 71], "600 K": [718, 520, 322, 141], "900 K": [337, 571, 382, 198]}}, "conductivity_over_relaxation_time_1e18_per_ohm_m_s": {"300 K": [0.033, 0.33, 3.2, 29], "600 K": [0.028, 0.28, 2.8, 25], "900 K": [0.037, 0.24, 2.3, 21]}, "conductivity_over_relaxation_time_by_axis_1e18_per_ohm_m_s": {"best conducting": {"300 K": [0.046, 0.46, 4.5, 39], "600 K": [0.039, 0.39, 3.8, 33], "900 K": [0.045, 0.3, 3.0, 25]}, "second": {"300 K": [0.027, 0.27, 2.6, 23], "600 K": [0.024, 0.23, 2.3, 21], "900 K": [0.033, 0.21, 2.0, 19]}, "third": {"300 K": [0.025, 0.25, 2.5, 23], "600 K": [0.023, 0.23, 2.3, 21], "900 K": [0.031, 0.2, 2.0, 18]}}, "undoped_seebeck_coefficient_microvolt_per_K": {"600 K": -401, "900 K": -310}, "undoped_seebeck_coefficient_with_scattering_by_density_of_states_microvolt_per_K": {"600 K": -757, "900 K": -522}, "undoped_seebeck_coefficient_by_axis_microvolt_per_K": {"best conducting": {"600 K": -289, "900 K": -252}, "second": {"600 K": -491, "900 K": -366}, "third": {"600 K": -451, "900 K": -320}}, "undoped_conductivity_over_relaxation_time_1e18_per_ohm_m_s": {"600 K": 0.00065, "900 K": 0.036}, "undoped_conductivity_over_relaxation_time_by_axis_1e18_per_ohm_m_s": {"best conducting": {"600 K": 0.00076, "900 K": 0.04}, "second": {"600 K": 0.00062, "900 K": 0.035}, "third": {"600 K": 0.00056, "900 K": 0.031}}, "undoped_carriers_of_each_sign_per_cm3": {"600 K": 6700000000000000.0, "900 K": 4.2e+17}, "fermi_level_below_the_valence_band_top_eV": {"300 K": [-0.13, -0.07, -0.01, 0.11], "600 K": [-0.31, -0.19, -0.07, 0.09], "900 K": [-0.51, -0.34, -0.16, 0.04]}, "conductivity_mass_in_electron_masses": {"300 K": [0.86, 0.87, 0.88, 0.99], "600 K": [0.99, 0.99, 1.0, 1.1], "900 K": [1.2, 1.2, 1.2, 1.4]}, "seebeck_mass_in_electron_masses": {"300 K": [3.1, 3.1, 3.0, 2.3], "600 K": [2.7, 2.7, 2.7, 2.5], "900 K": [2.7, 2.7, 2.7, 2.7]}, "highest_power_factor_over_relaxation_time_1e10_W_per_m_K2_s": {"300 K": 22, "600 K": 44, "900 K": 67}, "doping_at_that_power_factor_per_cm3": {"300 K": 3e+20, "600 K": 6e+20, "900 K": 1e+21}, "seebeck_coefficient_at_that_power_factor_microvolt_per_K": {"300 K": 165, "600 K": 169, "900 K": 180}, "gap_of_these_bands_eV": 1.07}, "ground_state": {"method": "r²SCAN", "program": "dft", "energy_above_hull_meV_per_atom": 0, "magnetic_order": "none"}, "notes_on_the_results": {"notes": ["The undoped crystal's own electrons and holes change the coefficient by 10 μV/K or more up to 10¹⁸ per cm³ at 900 K, and the second set's often at heavier doping and lower temperature too. Those values hang on the gap, and on giving electrons and holes the same relaxation time. r²SCAN usually makes a gap too narrow. HSE06 gives these bands a gap of 1.82 eV.", "The bands have a gap of 1.07 eV, against a gap of 1.06 eV without spin–orbit coupling.", "Within 0.3 eV of their top, the valence bands have maxima at a point near k = (0.18, 0.19, −0.5) (4 valleys), at a point near k = (0.37, 0, 0.32) (2 valleys), at a point near k = (0, 0.43, 0) (2 valleys, 0.21 eV lower), at the zone-boundary point k = (0, 0.5, 0) (one valley, 0.25 eV lower) and further off at other points. Here k is in the reciprocal axes of the conventional cell. Valleys with a barrier of under 15 meV between them count as one.", "The undoped values hang on the gap, and the coefficient above all on the assumption that electrons and holes have the same relaxation time. At 600 K they hold only for a perfect crystal, since a real one's defects can outnumber so few carriers. At 600 K the coefficient can be tens of μV/K off, since the sums count no state over 18 kT from the Fermi level. At 300 K the gap is too wide for the sums to give them.", "The highest power factor is sought among the dopings of 10¹⁷ to 10²¹ per cm³ that give the coefficient the carriers' own sign, and leave the Fermi level within 0.5 eV of the gap. At 900 K it is still rising at one of those limits."]}, "run_times": {"this_property": ["r²SCAN+SOC single point with band energies, 3 runs (8 atoms, 60 k-points): from 14 s (bands at 74 k-points) to 38 s (bands at 300 k-points) on 16 vCPUs (AMD EPYC), summing to 83 s.", "BoltzTraP2, band interpolation and Boltzmann transport (8 atoms, 6 bands, 601 irreducible k-points): 9 s on 4 vCPUs (AMD EPYC).", "BoltzTraP2, band interpolation and search for valleys (8 atoms, 6 bands, 601 irreducible k-points): 7 s on 4 vCPUs (AMD EPYC).", "Together these used 23 vCPU-minutes."]}}